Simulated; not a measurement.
{"formula": "ZrZn2Ge", "space_group": "I4/mmm", "property": "relaxed structure and formation energy", "method": {"name": "r²SCAN", "program": "dft", "known_error": "On alloys and other crystals with few anions or none in our tests, it missed measured formation enthalpies by 0.05 eV per atom and volumes by 1.5% on average. Its competing phases and elements may have used any of our builds. Put on one zero, their energies agreed within 0.13 meV per atom in nine of ten, but about one magnetic run in fifty ended in another state."}, "notes": ["A learned potential took the relaxation's first steps, and DFT finished it. No distortion of lower symmetry was looked for, except any that an order of spins or orbitals brings, so the crystal may be unstable against one.", "The hull is built from a list of measured and predicted phases of these elements, in the same method. Most of those were relaxed by a learned potential and then loosely by DFT, which in a few left the potential's cell as it was.", "In our tests the cohesive energies of 22 transition metals missed by 0.4 eV per atom on average, and a compound carries its elements' errors in proportion.", "The states at the Fermi level are averaged over about 0.1 eV.", "A label such as Zn1 counts that element's sites, in the structure's order.", "The formation energy is relative to ω-Zr (lower in r²SCAN than its usual form), hcp Zn and diamond Ge.", "The relaxed crystal is itself among the listed phases, one from the Materials Project."], "values": {"formation_energy_eV_per_atom": -0.353, "energy_above_hull_meV_per_atom": 103, "cohesive_energy_eV_per_atom": 3.48, "band_gap_eV": 0.0, "states_at_fermi_level_per_eV_per_atom": 0.33, "unenhanced_sommerfeld_coefficient_mJ_per_K2_per_mol_of_atoms": 0.78, "density_g_per_cm3": 7.32, "volume_Å3_per_atom": 16.71, "magnetic_order": "none", "dimensions_of_bonding": 3, "is_polar": false, "nearest_neighbours_Å": {"Zn–Zn": 2.62, "Ge–Ge": 2.79, "Zr–Zn": 2.82}, "neighbours": {"Zr": "8 Zn (4 at 2.82 and 4 at 2.93 Å) and 4 Ge at 2.90 Å [cuboctahedron]", "Zn1": "8 Zn (4 at 2.62 and 4 at 2.79 Å) and 4 Zr at 2.93 Å [cuboctahedron]", "Zn2": "4 Zn at 2.62 Å, 4 Zr at 2.82 Å and 4 Ge at 3.25 Å", "Ge": "4 Ge at 2.79 Å, 4 Zr at 2.90 Å and 4 Zn at 3.25 Å [distorted cuboctahedron]"}, "shortest_distances_of_other_pairs_Å": {"Zr–Zr": 3.94}, "lowest_mixture_of_other_formulas": [{"formula": "ZrZnGe", "space_group": "I4/mmm", "share_of_atoms": 0.6, "formation_energy_eV_per_atom": -0.601, "structure_is_by_analogy": true}, {"formula": "ZrZn12", "space_group": "I4/mmm", "share_of_atoms": 0.325, "formation_energy_eV_per_atom": -0.151, "structure_is_from": "Alexandria"}, {"formula": "ZrGe2", "space_group": "Cmcm", "share_of_atoms": 0.075, "formation_energy_eV_per_atom": -0.625, "structure_is_from": "the Materials Project"}], "energy_above_that_mixture_meV_per_atom": 103}, "structure": {"cell": {"a": 3.941, "c": 17.214}, "sites": [["Zr", "4e", 0, 0, 0.126], ["Zn", "4c", 0, 0.5, 0], ["Zn", "4e", 0, 0, 0.4001], ["Ge", "4d", 0, 0.5, 0.25]], "relaxed_in": "r²SCAN", "before_relaxation": {"source": "a calculated one from the Alexandria database", "space_group": "I4/mmm", "cell": {"a": 3.974, "c": 17.338}, "sites": [["Zr", "4e", 0, 0, 0.1262], ["Zn", "4c", 0, 0.5, 0], ["Zn", "4e", 0, 0, 0.3976], ["Ge", "4d", 0, 0.5, 0.25]]}}, "notes_on_the_results": {"notes": ["Another structure of this formula, one from Alexandria in space group P4/mmm, lies 62 meV per atom below the crystal. That structure has a formation energy of −0.415 eV per atom and 16.4 Å³ per atom, and is listed with 4 atoms in its primitive cell. On its own mesh of k-points, that structure's gap is zero in r²SCAN.", "No lower state came from starting with parallel or opposed spins."]}, "run_times": {"relaxation_and_ground_state": ["The learned potential PET-MAD, first guess at the structure, which DFT may not use (8 atoms): 13 s on 4 vCPUs (Intel Xeon).", "r²SCAN single point, 10 runs: from 4 s (8 atoms, 243 k-points, light settings) to 21 s (16 atoms, 128 k-points, spin-polarised, light settings) on 4 vCPUs, summing to 99 s.", "r²SCAN single point, 2 runs (16 atoms, 128 k-points, spin-polarised, light settings): 5 to 10 s each on 16 vCPUs.", "r²SCAN relaxation (8 atoms, 400 k-points, 5 steps): 12 s on 16 vCPUs (Intel Xeon).", "r²SCAN single point with band energies (8 atoms, 400 k-points, bands at 157 k-points): 11 s on 4 vCPUs (AMD EPYC).", "Together these used 15 vCPU-minutes."]}}